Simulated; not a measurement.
{"formula": "CuS2O6F2", "space_group": "P-1", "property": "effective masses", "method": {"name": "r²SCAN+rVV10 without spin–orbit coupling or phonons, as the bare bands' conductivity masses, averaged over each edge's carriers at 300 K", "program": "The DFT code and BoltzTraP2 26.3.1", "known_error": "We have no test on magnets or on bands as narrow as its electrons' and holes', whose masses depend strongly on the functional, and whose real carriers often hop as small polarons."}, "notes": ["A carrier's mass is the harmonic mean over directions.", "The distance to the next band is the least at one k-point, among the states within 0.1 eV of the edge.", "The moments are held in their order, which a real crystal may have lost at 300 K. Another order, even of nearly the same energy, can halve or double a heavy mass.", "Values are capped at 50 mₑ. A heavier mass is only rough, and the interpolation's noise can make it far too light.", "The remaining notes are on the crystal's structure and ground state.", "Without a U, the gap in r²SCAN+rVV10 of a compound with moments on an open d shell can be several times too narrow.", "r²SCAN+rVV10 can choose the wrong magnetic order, or give one to a crystal that really has none."], "caution": "Some of these results are doubtful; see the notes after them.", "values": {"electron_mass_mₑ": "over 50", "electron_masses_by_direction_mₑ": {"at 3° from a": 27, "at 12° from the normal to the ab plane": "over 50", "at 15° from the normal to the ac plane": "over 50"}, "electron_mass_within_layers_mₑ": "over 50", "electron_density_of_states_mass_mₑ": 25, "effective_density_of_conduction_states_at_300_K_per_cm3": 3.1e+21, "distance_to_the_next_conduction_band_of_its_spin_eV": 4.03, "hole_mass_mₑ": 11, "hole_masses_by_direction_mₑ": {"at 2° from b": 3.7, "at 3° from the normal to the bc plane": "over 50", "normal to the ab plane": "over 50"}, "hole_mass_within_layers_mₑ": 7.2, "hole_density_of_states_mass_mₑ": 13, "effective_density_of_valence_states_at_300_K_per_cm3": 1.2e+21, "distance_to_the_next_valence_band_of_its_spin_eV": 0.54}, "structure": {"cell": {"a": 4.749, "b": 4.929, "c": 6.752, "alpha": 92.41, "beta": 91.25, "gamma": 117.43}, "sites": [["Cu", "1a", 0, 0, 0], ["S", "2i", 0.34, 0.6754, 0.7682], ["O", "2i", 0.0607, 0.706, 0.8243], ["O", "2i", 0.3242, 0.3846, 0.8038], ["O", "2i", 0.3619, 0.0547, 0.1734], ["F", "2i", 0.3276, 0.6863, 0.5382]], "relaxed_in": "r²SCAN+rVV10", "starting_structure": "a calculated one from the Alexandria database"}, "ground_state": {"method": "r²SCAN+rVV10", "program": "dft", "energy_above_hull_meV_per_atom": 0, "magnetic_order": "antiferromagnetic"}, "notes_on_the_results": {"notes": ["Electrons: 26.9 mₑ at 3° from a, 220 at 12° from the normal to the ab plane and 920 at 15° from the normal to the ac plane, with a harmonic mean of 70. Within the layers the mass runs from 27.0 mₑ at 2° from a to 820 at 4° from the normal to the ac plane, with a harmonic mean of 52, or 35.0 with the heavier counted as 50. Their density-of-states mass, with all bands and valleys, is 24.6 mₑ. At the edge's own wavevector, the next band of its spin lies 5.43 eV higher. Among the states within 0.1 eV of the edge, that vertical distance falls to about 4.03 eV.", "Holes: 3.73 mₑ at 2° from b, 93 at 3° from the normal to the bc plane and 680 normal to the ab plane, with a harmonic mean of 10.7. Within the layers the mass runs from 3.73 mₑ at 2° from b to 93 at 3° from the normal to the bc plane, with a harmonic mean of 7.17, or 6.94 with the heavier counted as 50. Their density-of-states mass, with all bands and valleys, is 13.0 mₑ. At the edge's own wavevector, the next band of its spin lies 0.57 eV lower. Among the states within 0.1 eV of the edge, that vertical distance falls to about 0.54 eV.", "The gap of these bands, 1.28 eV, is well under HSE06's, 4.16, but HSE06 can overstate the gaps of such compounds, so either may be the nearer.", "The magnetic cell is twice as large as the crystal's primitive cell. That folds the bands, so the next band can be the same one, brought from another wavevector.", "The remaining notes are on the crystal's structure and ground state.", "The crystal's relaxation began in space group P-3 with 11 atoms in the primitive cell, and didn't keep that symmetry."]}, "run_times": {"this_property": ["r²SCAN+rVV10 single point with band energies, 5 runs (22 atoms, 144 k-points, spin-polarised): from 16 s (bands at 1 k-point) to 42 s (bands at 320 k-points) on 16 vCPUs (AMD EPYC), summing to 2.7 min.", "BoltzTraP2, band interpolation and Boltzmann transport (22 atoms, 4 bands, 362 irreducible k-points): 3 s on 4 vCPUs (AMD EPYC).", "Together these used 44 vCPU-minutes."]}}